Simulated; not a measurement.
{"formula": "AgBiP2Se6", "space_group": "R-3", "property": "the band gap in LAK, TASK, mTASK or HLE17, semilocal stand-ins for a hybrid", "method": {"name": "a meta-GGA made for gaps, starting from the crystal as relaxed in r²SCAN+rVV10", "program": "VASP 6.6.1", "settings": {"functional": "mTASK"}, "run_in": "mTASK", "in_general": "Each meta-GGA is self-consistent on the ground state's structure and magnetic order, without spin–orbit coupling. Against measured gaps, our mean signed errors for s–p semiconductors and for insulators over 4.5 eV were: TASK +0.1 and −0.5 eV, mTASK +0.4 and +0.5, LAK −0.2 and −2.4, HLE17 −0.3 and −1.7, and r²SCAN −0.6 and −2.5. All were low for oxides with empty d shells, and TASK averaged −0.7 in oxides and fluorides. VASP gives the levels, and our own scripts find the band edges. Any check in GPAW calls Libxc through a wrapper of our own for LAK and HLE17, and makes some of its PAW files afresh.", "caveats": ["With Tl, Pb or Bi, mTASK's gaps lay 1.0 eV over the measured ones on average in our six tests, partly for want of spin–orbit coupling."]}, "notes": ["With Tl, Pb or Bi, mTASK's gaps lay 1.0 eV over the measured ones on average in our six tests, partly for want of spin–orbit coupling."], "structure": {"cell": {"a": 6.665, "c": 40.044}, "sites": [["Ag", "6c", 0, 0, 0.0932], ["Bi", "6c", 0, 0, 0.4125], ["P", "6c", 0, 0, 0.2223], ["P", "6c", 0, 0, 0.2789], ["Se", "18f", 0.0009, 0.3746, 0.6274], ["Se", "18f", 0.0113, 0.6475, 0.8716]], "relaxed_in": "r²SCAN+rVV10", "starting_structure": "a measured one from the Crystallography Open Database"}, "values": {"band_gap_in_mTASK_in_eV": 2.42, "excess_of_the_least_direct_gap_over_the_band_gap_in_mTASK_in_eV": 0.08}, "notes_on_the_results": {"notes": ["Band gap in mTASK, by VASP, on the structure that r²SCAN+rVV10 gave: 2.42 eV, indirect, from a point near k = (0.03, 0.13, 0) to a point near k = (0.63, −0.3, 0.33). The least direct gap is 2.50 eV, at Γ. Here k is in the reciprocal axes of the conventional cell.", "Band gap in r²SCAN+rVV10 itself, by our DFT code in the ground state: 1.64 eV, indirect, from a point near k = (0.03, 0.13, 0) to Γ."]}, "run_times": {"this_calculation": ["VASP, mTASK ground state and band-edge search (20 atoms, 25 k-points): 17 min on 16 vCPUs (AMD EPYC)."]}}